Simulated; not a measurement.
{"formula": "CrSeS", "space_group": "P6_3mc", "property": "infrared spectrum", "method": {"name": "r²SCAN+rVV10, from the harmonic vibrations at Γ and the Born charges, with those charges from Berry phases, and with the electronic permittivity in PBEsol+U (U = 2.8 eV on Cr)", "program": "dft", "known_error": "In our tests of r²SCAN on 200 measured infrared and Raman lines of 41 crystals, half of the frequencies were within 1.6% and nine in ten within 7%, soft ones worst, but no intensity was compared with a measurement; none of those tests was on a magnet."}, "notes": ["By symmetry, the optical modes are 3E2, seen in Raman spectra alone; 2A1 + 2E1, seen in both Raman and infrared spectra; and 3B1, seen in neither.", "Only a few kinds of bond are examined in naming a mode's motion, so it may also stretch others.", "The magnetic order has less symmetry than the atoms, and the modes are averaged over its domains, so any splitting that it causes is left out.", "The lines are at their harmonic, transverse frequencies. Stability away from Γ wasn't calculated. Intensities are areas, averaged over directions and for a mole of the formula as it's written. A relative one has the largest as 100, and is null where symmetry forbids the line. Brackets give the direction of the field that is absorbed. Only the main shares of the kinetic energy are given.", "The remaining notes are on the crystal's structure and ground state.", "Without a U, the gap in r²SCAN+rVV10 of a compound with moments on an open d shell can be several times too narrow.", "r²SCAN+rVV10 can choose the wrong magnetic order, or give one to a crystal that really has none."], "caution": "The crystal's structure or ground state is in some doubt; see the notes after the results.", "values": {"infrared_active_lines": 4, "strongest_line_cm-1": null}, "structure": {"cell": {"a": 3.214, "c": 12.488}, "sites": [["Cr", "2a", 0, 0, 0], ["Se", "2b", "1/3", "2/3", 0.1298], ["S", "2b", "1/3", "2/3", 0.8878]], "relaxed_in": "r²SCAN+rVV10", "starting_structure": "a calculated one from the Open Quantum Materials Database"}, "ground_state": {"method": "r²SCAN+rVV10", "program": "dft", "energy_above_hull_meV_per_atom": 202, "magnetic_order": "antiferromagnetic", "kind_of_order_is_decided_in_this_method": false}, "notes_on_the_results": {"notes": ["HSE06 gave no electronic permittivity. The response to a field didn't converge with the k-points of our usual mesh, and no finer one was run. So PBEsol stood in for HSE06, with a U of 2.8 eV on Cr. In our tests PBEsol+U's value was 8 to 34% above HSE06's in seven magnets, and 81% in one with a narrow gap, so it doesn't compare well with another crystal's in HSE06. In PBEsol+U the gap is only 0.09 eV, under our limit of 0.1 eV, below which the response to a field may not be converged. So the spectrum's numbers are only as calculated, and none but the number of lines counts as a value.", "The Born charges, as means over directions and each element's atoms, are −1.38 for Cr, 0.99 for Se and 0.39 for S. A line's dipole needn't follow from the mean Born charges, since their principal values run from −1.93 to −0.28 for Cr, from 0.33 to 1.32 for Se and from −0.06 to 0.61 for S.", "The remaining notes are on the crystal's structure and ground state.", "The magnetic order is undecided, since the states that were compared may fill their orbitals differently.", "In its magnetic order, a distortion strains the crystal by up to 0.6%, which is averaged out in the structure that is given."]}, "run_times": {"this_property": ["r²SCAN+rVV10 finite-difference Γ-point phonons with their ground state (24 atoms, 100 k-points, spin-polarised): 13 min on 16 vCPUs (AMD EPYC).", "r²SCAN+rVV10 single point with Berry-phase polarisation, 19 runs (24 atoms, 126 k-points, spin-polarised): 26 s to 2.2 min each on 16 vCPUs, summing to 26 min.", "HSE06 single point (24 atoms, 16 k-points, spin-polarised): 2.3 min on 16 vCPUs (Intel Xeon).", "HSE06 DFPT permittivity and Born charges with their ground state (24 atoms, 16 k-points, spin-polarised): 2.2 h on 32 vCPUs (Intel Xeon).", "PBEsol+U single point, 10 runs (24 atoms, spin-polarised): from 15 s to 39 s (both of those: 18 k-points, light settings) on 4 vCPUs, summing to 4.4 min.", "PBEsol+U single point (24 atoms, 100 k-points, spin-polarised): 56 s on 16 vCPUs (Intel Xeon).", "PBEsol+U search for the lowest filling of the orbitals, 2 runs (24 atoms, 8 k-points, spin-polarised, light settings): 22 to 33 s each on 4 vCPUs.", "PBEsol+U single point with band energies, 3 runs (24 atoms, 100 k-points, spin-polarised): from 20 s (bands at 20 k-points) to 71 s (bands at 88 k-points) on 16 vCPUs (AMD EPYC), summing to 1.9 min.", "PBEsol+U DFPT permittivity and Born charges with their ground state (24 atoms, 100 k-points, 400-point k-mesh for the density and further k-points of its own for the field's response, spin-polarised): 30 min on 32 vCPUs (Intel Xeon).", "Together these used 100 vCPU-hours."]}}